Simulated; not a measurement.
{"formula": "Ba10N5IBr4", "space_group": "R-3m", "property": "orbital make-up of the electronic states", "method": {"name": "r²SCAN+rVV10, with Löwdin's projections of the states", "program": "our DFT code", "known_error": "In our tests on 61 crystals, our DFT code and VASP agreed within 0.05 eV on a centre and 1 point on a share nine times in ten, but another choice of orbitals often changes a share by 10 to 60% of itself, and typically moves a centre by 0.1 eV, or by 0.3 for an early metal's d and 0.7 for a metal's p."}, "notes": ["Our DFT code projects the states on free atoms' orbitals, made orthogonal by Löwdin's method, and our own script averages over energy, so counts and shares are approximate.", "A shell's centre is the mean energy of the middle 80% of its filled states, over all its element's atoms, and its marks are the means around their 10% and 90% points. Its count includes its share of the bonds, so a formally empty shell has one too.", "What a shell has below the lowest energy that is counted, as in the 2s bands of N, O and F, is left out, so its count can be short.", "Energies are from the valence-band top, and states are counted down to −12 eV, or −17 for Ba 5p. A shell may have gaps between its marks, so its centre is a mean and needn't be a level. Weight in a distant band can pull a mark far out, and the centre too.", "The shares of the highest filled and the lowest empty state are means over any states that are degenerate with them. Those within 0.3 eV can differ, since a flatter band nearby can outweigh that state.", "The rest of the states lies in shells that aren't named, such as most elements' outer s, or in no orbital, as between the atoms. Most metals' empty p shells aren't projected on, so their neighbours' counts and shares take in part of that weight.", "The empty d shell of Ba is projected on for the shares, and not for the counts.", "The d shell of Ba is wide enough to take in part of the neighbours' states, so its weight in the filled states can be too high.", "These states are calculated without spin–orbit coupling, which would split Ba 5p, Br 4p and I 5p.", "The remaining notes are on the crystal's structure and ground state.", "The gap in r²SCAN+rVV10 is typically 20 to 30% too narrow, by our tests."], "values": {"filled_shells": {"Ba 5p": {"electrons_per_atom": 6.0, "centre_eV": -12.65, "lower_mark_eV": -13.7, "upper_mark_eV": -11.7}, "N 2p": {"electrons_per_atom": 4.8, "centre_eV": -0.51, "lower_mark_eV": -0.9, "upper_mark_eV": -0.2}, "I 5p": {"electrons_per_atom": 5.7, "centre_eV": -3.32, "lower_mark_eV": -4.1, "upper_mark_eV": -2.2}, "Br 4p": {"electrons_per_atom": 5.7, "centre_eV": -4.19, "lower_mark_eV": -4.7, "upper_mark_eV": -3.6}}, "shares_within_0.3_eV_of_the_valence_band_top_percent": {"N 2p": 73, "Ba 5d": 18, "Br 4p": 1, "the rest": 8}, "shares_within_0.3_eV_of_the_conduction_band_bottom_percent": {"Ba 5d": 95, "N 2p": 1, "the rest": 4}, "shares_of_the_highest_filled_state_percent": {"N 2p": 77, "Ba 5d": 11, "Br 4p": 3, "I 5p": 1, "the rest": 9}, "shares_of_the_lowest_empty_state_percent": {"Ba 5d": 96, "the rest": 4}}, "structure": {"cell": {"a": 4.124, "c": 119.284}, "sites": [["Ba", "6c", 0, 0, 0.0536], ["Ba", "6c", 0, 0, 0.1439], ["Ba", "6c", 0, 0, 0.2553], ["Ba", "6c", 0, 0, 0.3456], ["Ba", "6c", 0, 0, 0.4528], ["N", "3a", 0, 0, 0], ["N", "6c", 0, 0, 0.2017], ["N", "6c", 0, 0, 0.3992], ["I", "3b", 0, 0, 0.5], ["Br", "6c", 0, 0, 0.0987], ["Br", "6c", 0, 0, 0.3004]], "relaxed_in": "r²SCAN+rVV10", "starting_structure": "a calculated one from the Materials Project"}, "ground_state": {"method": "r²SCAN+rVV10", "program": "our DFT code", "energy_above_hull_meV_per_atom": 1, "magnetic_order": "none"}, "notes_on_the_results": {"notes": ["The highest energy at which Ba 5p holds most of the states is −12.06 eV, and the next band begins 1.35 eV above that."]}, "run_times": {"this_property": ["Our DFT code, r²SCAN+rVV10 single point with density of states, 2 runs (20 atoms, 7×7×7 k-mesh, 16×16×16 k-mesh for the density of states): 3.6 to 4.3 min each on 16 vCPUs (Intel Xeon).", "Of these, the runs added for the analysis of the shells (methods run: r²SCAN+rVV10) used 69 vCPU-minutes.", "Of these, the runs added for the analysis of the band edges (methods run: r²SCAN+rVV10) used 58 vCPU-minutes.", "A calculation may also rest on runs that weren't added for it."]}}